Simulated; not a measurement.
{"molecule": "SiMe2(NCO)", "what": "The cross section and rate for the ionisation of (isocyanato)dimethylsilicon by electrons, with its polarisability, in the gas", "formula": "C3H6NOSi", "ligands": {"Me": "methyl", "NCO": "isocyanato"}, "about": "Each species is calculated as one molecule in vacuum, in its lowest form found. Molecules are chosen to fill series, and some have never been made.", "series": ["The ions of MMe2(NCO), in the gas", "The ions of Si(NCO)X2, in the gas", "The ions of SiMe2X, in the gas", "The ions of SiMeₙ(NCO), in the gas", "The ions of SiMe₃₋ₙ(NCO)ₙ, in the gas"], "method": {"structure": "The lowest form found of the neutral, a doublet, from starts that the learned potential OrbMol-v2 proposed. It was relaxed in ωB97X-D3(BJ), in PySCF.", "cross_section": "The binary-encounter-Bethe (BEB) model of Kim and Rudd (Phys. Rev. A 50, 3954), a formula with no fitted constant, on the binding and kinetic energies of Hartree–Fock orbitals from PySCF 2.15.1. Those are in def2-TZVP. The level with the largest share (96%) of the orbital that ωB97X-D3(BJ)'s ion lacks is moved to ωB97M-V's vertical ionisation energy, as is any that lies above that, and the others keep Hartree–Fock's energies, which are often too deep. The rates depend strongly on those levels, so they're rougher than the peak. It's the total over all the ions that a collision gives, but leaves out excitation followed by autoionisation. Orbitals of like energies are listed together. Atoms beyond Ne have that basis uncontracted, and SBKJC core potentials, after Huo and Kim (Chem. Phys. Lett. 319, 576). Ionisation from those cores is left out.", "on_G₀W₀'s_levels": "The same sum, on ωB97X-D3(BJ)'s orbitals in that basis, with their binding energies from PySCF's G₀W₀ (density-fitted, by analytic continuation), and with no level moved. Each estimates a band of the photoelectron spectrum, without spin–orbit coupling, though beyond about 20 eV a real band often breaks up into satellites. Levels that DFT puts deeper than 40 eV only keep DFT's energies, and are marked so. A level's make-up is Löwdin's, in the free atoms' orbitals. Each spin has levels of its own, which only roughly stand for the ion's multiplets.", "dipole_and_polarisability": "ωB97M-V without its VV10 term, in PySCF, with all electrons in x2c-TZVPPall and diffuse functions. The polarisability is the electronic part alone, from the dipole in small static fields."}, "checks_against_measurements": ["On 13 measured peak cross sections of main-group molecules (etchants, CO2 and halides of Si, Ga, Ge and Sn), BEB on Hartree–Fock's levels is off by a mean of 1.54 Å² (20.6%), and it misses the limits that were set beforehand (20% in values, 50% in their differences, and 85% of those with the right sign). Its mean signed error is -9.8%, and its largest is 3.71 Å². Its differences between related molecules are 38% off, and 10 of the 11 that are clearly not zero have the right sign. On those 13, BEB on G₀W₀'s levels is off by 22.7%, and misses the limits too. On 7 more (alcohols, oxides of nitrogen and C2H2), which are too few to judge, the two are off by 12.5% and 20.6%, or 16.1% and 19.5% with a rough value for SiMe4.", "The rates, and the cross sections away from the peak, aren't checked.", "On 240 measured photoelectron bands up to 20 eV, of 50 small closed-shell molecules with no metal (matched in order), G₀W₀ is off by a mean of 0.24 eV (1.6%) and at most 1.0 eV, which passes the limit of 3% that was set beforehand. On 58 measured first bands of closed shells, many with heavy atoms, G₀W₀ is off by a mean of 0.15 eV (1.3%) and at most 0.5 eV, which passes the limit of 3% that was set beforehand. Radicals' aren't checked.", "On 16 measured polarisabilities (of hydrides, halides, three metallocenes and OsO4), ωB97M-V is off by a mean of 0.31 Å³ (3.6%), which passes the limit of 6% that was set beforehand, as do its trends. It had no case like this one, so this counts as unchecked."], "vertical_ionisation_energy_eV": {"ωB97M-V": 7.54, "PBE0-D3(BJ)": 7.72, "r²SCAN-D4": 7.71, "B2GP-PLYP-D3(BJ)": 7.66, "CCSD(T)": 7.71}, "Hartree–Fock_orbitals_[binding_eV,kinetic_eV,electrons]": [[8.7, 23.2, 1, "moved to the ionisation energy"], [11.5, 41.9, 2], [12.4, 49.2, 1], [12.8, 46.5, 1], [13.0, 36.7, 2], [14.6, 28.7, 1], [15.2, 26.0, 2], [15.2, 27.6, 3], [15.7, 24.5, 3], [16.2, 23.8, 1], [17.5, 45.4, 4], [19.5, 67.3, 2], [21.8, 45.1, 2], [25.6, 33.2, 2], [26.5, 30.0, 2], [33.9, 58.9, 2], [39.6, 74.9, 2], [306.8, 435.9, 6], [423.7, 601.7, 2], [560.5, 794.4, 2]], "BEB_cross_section_Å²": {"8 eV": 0.0711, "10 eV": 0.393, "12 eV": 0.709, "15 eV": 1.56, "20 eV": 4.13, "30 eV": 8.26, "50 eV": 11.8, "70 eV": 12.7, "100 eV": 12.5, "200 eV": 10.0, "500 eV": 5.95, "1000 eV": 3.62}, "its_peak": {"eV": 78, "Å²": 12.7}, "BEB_rate_coefficient_for_Maxwellian_electrons_m³_per_s": {"kT = 2 eV": {"value": 4.6e-16, "with_the_methods'_highest_and_lowest_ionisation_energies": [4.2e-16, 4.6e-16]}, "kT = 3 eV": {"value": 2.8e-15, "with_the_methods'_highest_and_lowest_ionisation_energies": [2.6e-15, 2.8e-15]}, "kT = 5 eV": {"value": 1.6e-14, "with_the_methods'_highest_and_lowest_ionisation_energies": [1.6e-14, 1.6e-14]}, "kT = 10 eV": {"value": 8.4e-14, "with_the_methods'_highest_and_lowest_ionisation_energies": [8.2e-14, 8.4e-14]}}, "on_G₀W₀'s_levels": {"G₀W₀_levels_[binding_eV,kinetic_eV,electrons,make-up]": [[8.0, 24.1, 1, "54% Si 3p"], [10.8, 46.8, 2, "38% N 2p, 29% C 2p"], [11.5, 51.5, 1, "54% N 2p, 38% O 2p"], [11.8, 49.4, 1, "48% N 2p, 37% O 2p"], [12.2, 35.6, 2, "43% C 2p"], [13.6, 31.0, 1, "54% C 2p"], [14.0, 31.6, 1, "52% C 2p, 22% H 1s"], [14.4, 27.0, 4, "58% C 2p, 36% H 1s"], [14.9, 24.9, 3, "58% C 2p, 31% H 1s"], [15.1, 24.4, 1, "54% C 2p, 21% H 1s"], [15.8, 44.6, 4, "38% C 2p, 37% O 2p"], [17.1, 70.0, 2, "66% O 2p, 21% O 2s"], [19.4, 42.6, 2, "48% N 2p"], [22.6, 34.1, 2, "52% C 2s, 37% H 1s"], [23.3, 30.3, 2, "48% C 2s, 32% H 1s"], [28.9, 60.3, 2, "46% N 2s, 26% C 2p"], [33.7, 76.1, 2, "55% O 2s"], [280.6, 435.4, 6, "99% C 1s", "DFT's"], [392.4, 601.2, 2, "99% N 1s", "DFT's"], [524.0, 793.7, 2, "100% O 1s", "DFT's"]], "BEB_cross_section_Å²": {"10 eV": 0.267, "12 eV": 0.648, "15 eV": 1.79, "20 eV": 4.93, "30 eV": 9.54, "50 eV": 13.4, "70 eV": 14.2, "100 eV": 13.9, "200 eV": 11.1, "500 eV": 6.52, "1000 eV": 3.96}, "its_peak": {"eV": 75, "Å²": 14.2}, "BEB_rate_coefficient_for_Maxwellian_electrons_m³_per_s": {"kT = 2 eV": 4.1e-16, "kT = 3 eV": 2.9e-15, "kT = 5 eV": 1.8e-14, "kT = 10 eV": 9.6e-14}, "agreement": "Its first level, at 8.03 eV, is 6% above ωB97M-V's vertical ionisation energy. Its peak is 12% above that on Hartree–Fock's levels, and its rate at kT = 3 eV is 4% above theirs."}, "in_ωB97M-V": {"dipole_moment_D": 2.89, "mean_polarisability_Å³": 11.8}, "atoms_in_ωB97X-D3(BJ)_Å": "Si 0.000 0.000 0.000; C 0.085 -0.200 1.859; H -0.727 -0.829 2.228; H 1.035 -0.652 2.154; H 0.005 0.782 2.338; C 1.359 1.115 -0.642; H 1.282 2.099 -0.167; H 1.286 1.249 -1.723; H 2.342 0.696 -0.411; O -3.659 0.964 -1.357; C -2.598 0.837 -0.884; N -1.517 0.744 -0.382", "run_times": ["ωB97X-D3(BJ) relaxations of a neutral species, with its vibrations, and its single points in four functionals and with spin–orbit coupling, and its ions at that structure, its Hartree–Fock orbitals and its dipole in small fields, in PySCF (12 atoms): 1,048 s on 4 vCPUs (AMD EPYC).", "ωB97X-D3(BJ) single points of a neutral and its cation, with the neutral's Hartree–Fock orbitals and G0W0 levels, in PySCF (12 atoms): 57 s on 4 vCPUs (AMD EPYC)."]}